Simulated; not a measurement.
{"formula": "CuAs7PS7Br", "space_group": "P2_1/c", "property": "relaxed structure and formation energy", "method": {"name": "r²SCAN+rVV10", "program": "dft", "known_error": "On crystals of molecules or chains in our tests, it missed measured formation enthalpies by 0.07 eV per atom and volumes by 3% on average. Its competing phases and elements may have used any of our builds. Put on one zero, their energies agreed within 0.13 meV per atom in nine of ten, but about one magnetic run in fifty ended in another state."}, "notes": ["The hull is built from a list of measured and predicted phases of these elements, in the same method. Most of those were relaxed by a learned potential and then loosely by DFT, which in a few left the potential's cell as it was.", "In our tests the cohesive energies of 22 transition metals missed by 0.4 eV per atom on average, and a compound carries its elements' errors in proportion.", "A label such as As1 counts that element's sites, in the structure's order.", "Our list of phases has no other structure of this formula, so none was compared.", "r²SCAN binds monovalent Cu in halides too weakly against divalent Cu and the metal, by 0.3 to 0.5 eV for each Cu atom in our tests against measurement. So it makes the real CuCl, CuBr and CuI unstable, and halides with less Cu too stable.", "r²SCAN+rVV10 puts Cu's and Ag's filled d levels too high, so such a compound's gap is typically 0.6 to 1.1 eV too narrow, and can close."], "values": {"formation_energy_eV_per_atom": -0.21, "energy_above_hull_meV_per_atom": 2, "cohesive_energy_eV_per_atom": 3.28, "band_gap_eV": 2.05, "gap_is_direct": true, "least_direct_gap_eV": 2.05, "density_g_per_cm3": 3.48, "volume_Å3_per_atom": 25.92, "magnetic_order": "none", "dimensions_of_bonding": 1, "is_polar": false, "nearest_neighbours_Å": {"P–S": 2.09, "Cu–P": 2.18, "As–S": 2.23, "Cu–Br": 2.49}, "neighbours": {"Cu": "1 P at 2.18 Å, 2 S at 2.29 and 2.31 Å and 1 Br at 2.49 Å [CuPS₂Br tetrahedron, angles 97 to 124°]", "As1, As2, As3 and As4": "2 S at 2.23 to 2.29 Å (93 to 95° apart) and 1 As at 2.58 Å", "As5, As6 and As7": "1 S at 2.24 to 2.26 Å and 2 As at 2.48 to 2.50 Å", "P": "3 S (2 at 2.09 and 1 at 2.10 Å) and 1 Cu at 2.18 Å", "S1 and S2": "2 As at 2.27 to 2.29 Å and 1 Cu at 2.29 to 2.31 Å", "S3 and S4": "2 As at 2.23 to 2.25 Å (102° apart)", "S5, S6 and S7": "1 P at 2.09 to 2.10 Å and 1 As at 2.24 to 2.26 Å (P–S–As 103 to 104°)", "Br": "1 Cu at 2.49 Å"}, "lowest_mixture_of_other_formulas": [{"formula": "As4S4", "space_group": "P2_1/c", "share_of_atoms": 0.275, "formation_energy_eV_per_atom": -0.163, "structure_is_from": "the Materials Project"}, {"formula": "As2P2S7", "space_group": "P2_1/c", "share_of_atoms": 0.216, "formation_energy_eV_per_atom": -0.235, "structure_is_from": "the Materials Project"}, {"formula": "AsSBr", "space_group": "P2_1/c", "share_of_atoms": 0.176, "formation_energy_eV_per_atom": -0.325, "structure_is_from": "Alexandria"}, {"formula": "As", "share_of_atoms": 0.176}, {"formula": "Cu3PS4", "space_group": "Pmn2_1", "share_of_atoms": 0.157, "formation_energy_eV_per_atom": -0.376, "structure_is_from": "the Materials Project"}], "energy_above_that_mixture_meV_per_atom": 2}, "measured": ["Measured at 123 K: a = 9.630 Å, b = 13.295 Å, c = 13.738 Å and β = 96.58° (Schwarz et al., Inorganic Chemistry, 2011; COD 4327148). The relaxed volume is 0.9% larger. In the measured cell, the relaxed fractional coordinates put every atom within 0.07 Å of its measured place.", "Measured: volume 25.70 Å³/atom (123 K, diffraction)."], "structure": {"cell": {"a": 9.656, "b": 13.353, "c": 13.759, "beta": 96.57}, "sites": [["Cu", "4e", 0.1135, 0.169, 0.2149], ["As", "4e", 0.0323, 0.1371, 0.9468], ["As", "4e", 0.089, 0.1102, 0.4934], ["As", "4e", 0.1233, 0.6701, 0.9241], ["As", "4e", 0.1444, 0.7434, 0.6639], ["As", "4e", 0.3444, 0.551, 0.2985], ["As", "4e", 0.4318, 0.056, 0.6713], ["As", "4e", 0.4797, 0.103, 0.8482], ["P", "4e", 0.3102, 0.0894, 0.2125], ["S", "4e", 0.016, 0.6144, 0.1639], ["S", "4e", 0.0639, 0.6651, 0.4108], ["S", "4e", 0.2055, 0.247, 0.9837], ["S", "4e", 0.2797, 0.6972, 0.0547], ["S", "4e", 0.3088, 0.5319, 0.6149], ["S", "4e", 0.3702, 0.0256, 0.3493], ["S", "4e", 0.4878, 0.1678, 0.1816], ["Br", "4e", 0.1484, 0.1478, 0.738]], "relaxed_in": "r²SCAN+rVV10", "before_relaxation": {"source": "a measured one from the Crystallography Open Database", "space_group": "P2_1/c", "cell": {"a": 9.63, "b": 13.295, "c": 13.738, "beta": 96.58}, "sites": [["Cu", "4e", 0.1159, 0.1728, 0.2135], ["As", "4e", 0.0277, 0.1363, 0.9465], ["As", "4e", 0.0865, 0.1111, 0.4939], ["As", "4e", 0.1259, 0.6702, 0.9254], ["As", "4e", 0.1447, 0.7433, 0.6643], ["As", "4e", 0.3416, 0.5502, 0.2981], ["As", "4e", 0.4293, 0.0555, 0.6723], ["As", "4e", 0.475, 0.1025, 0.8481], ["P", "4e", 0.3142, 0.0893, 0.2111], ["S", "4e", 0.0167, 0.6143, 0.1628], ["S", "4e", 0.069, 0.6644, 0.4121], ["S", "4e", 0.2025, 0.2453, 0.9843], ["S", "4e", 0.2816, 0.6967, 0.0566], ["S", "4e", 0.3129, 0.5318, 0.614], ["S", "4e", 0.3723, 0.0252, 0.3478], ["S", "4e", 0.4922, 0.1675, 0.1816], ["Br", "4e", 0.1437, 0.1446, 0.738]]}}, "notes_on_the_results": {"notes": ["DFT reaches this structure both by itself and after a learned potential has taken the relaxation's first steps. No distortion of lower symmetry was looked for, except any that an order of spins or orbitals brings, so the crystal may be unstable against one.", "The strongest bonds, judged by their lengths, form chains, and the shortest contact between those is As–Br at 3.23 Å.", "The formation energy is relative to fcc Cu, grey As, black P (measured enthalpies usually start from red P or else from white P, which lies higher), orthorhombic S₈ and solid Br₂.", "The relaxed crystal is itself among the listed phases, one from the Materials Project, and the Materials Project or the COD lists a sample in its space group.", "No moments survive from a start with parallel spins.", "The band gap is direct, at Γ."]}, "run_times": {"relaxation_and_ground_state": ["The learned potential PET-MAD, first guess at the structure, which DFT may not use (68 atoms): 14 s on 4 vCPUs (AMD EPYC).", "r²SCAN+rVV10 single point, 2 runs (68 atoms, 6 k-points, spin-polarised): 40 to 50 s each on 16 vCPUs (Intel Xeon).", "r²SCAN+rVV10 relaxation, 3 runs (68 atoms): from 30 s (24 k-points, 2 steps) to 2.3 min (6 k-points, 10 steps) on 16 vCPUs, summing to 3.4 min.", "r²SCAN+rVV10 single point with band energies, 2 runs (68 atoms, 6 k-points): 28 s (bands at 7 k-points) and 2.0 min (bands at 56 k-points) on 16 vCPUs (Intel Xeon).", "Together these used 2.0 vCPU-hours."]}}